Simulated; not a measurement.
{"step": "COOH* → CO2* + H*", "face": "HfSi(210)", "about": "Part of a network of reactions for the thermal atomic layer deposition of HfSi on itself. The slab was cut from the crystal at rev-vdW-DF2's lattice (a = 6.878, b = 3.778, c = 5.234 Å), and is 6.0 Å thick, with its lowest 42% of atoms held and Si outermost. In rev-vdW-DF2 it had the lowest surface energy of 39 endings of 9 low-index faces that aren't polar, each in its smallest cell, at chemical potentials midway between those of the film's equilibria with its two neighbouring solids. In rev-vdW-DF2's tests of this slab with Cl, CO and an adatom, a finer k-mesh than the energies' moved an energy of adsorption by up to 0.004 eV (0.2%), a wider cell (where the site was the same) by 0.009 eV (0.5%), and more held layers by 0.07 eV (4.1%), where the percentages are of those energies' mean size.", "method": "Plane-wave PAW DFT in our DFT code. rev-vdW-DF2 made the structures and vibrations, from starts that learned potentials proposed, and r²SCAN+rVV10, optB88-vdW and RPBE are single points on those structures. optB88-vdW is close kin to rev-vdW-DF2, so their agreement shows little, and RPBE has no dispersion, so it binds large fragments too weakly. A star marks what is adsorbed. Each fragment is alone in its cell on a clean face, where a film that grows is crowded and rough. Energies are electronic, with no zero-point energy unless they say so. The slab is Hf24Si24, with its lowest 20 atoms held, in a cell of 1.07 nm² by 22.5 Å, with a dipole correction. Its k-mesh is 2×2 shifted for structures and 3×3 for energies, which are extrapolated from a Gaussian smearing of 0.2 eV. Each energy had a search for lower electronic states. rev-vdW-DF2's also tested for a magnet, and the other methods have spin only where it found one. Wavenumbers are with the slab held still, so by the reduced mass the stretch of a bond to one of its atoms is too low, by up to about half where that atom is much the lighter. Reactants and products are each at their lowest found, and apart, from runs that aren't among those timed here. Atoms count as bonded within 1.22 times the sum of their covalent radii plus 0.1 Å, and hollows of different stacking aren't told apart.", "search": "The learned potential PET-MAD began 18 scans and 40 guesses with the bonds half made, and refined the lowest, which it also tried at 24 other places. Another learned potential climbed from 32 copies of the lowest tops. DFT tried 4 of the lowest paths, and a lower one may exist. Moves between sites and conformers are taken to be faster than the step. One calculator jumped between all these structures, which is the likely cause of any warning on its trajectory's energy.", "known_errors": ["Against 15 barriers of small molecules on Ru, Rh, Ir and NiAl, derived from measurements (three are those of functionals that match molecular beams, one of them RPBE), the mean absolute error was 0.41 eV (46% of the mean size) in rev-vdW-DF2, 0.50 (55%) in r²SCAN+rVV10, 0.35 (39%) in optB88-vdW and 0.16 (18%) in RPBE. On average rev-vdW-DF2 put the 7 from the gas 0.56 eV (77%) too low, the 5 splittings on the surface 0.29 eV (31%) too low and the 3 recombinations 0.28 eV (22%) too high. In rev-vdW-DF2, 29 differences between them of over 0.2 eV (0.87 on average) were 58% off, and 86% had the right sign. So rev-vdW-DF2 missed our pass mark (0.2 eV and 25%, with differences under 50% off and 85% right in sign). RPBE met it. Trends between faces are barely tested. No measured case had a halogen, a precursor or a large ligand, or was on Mo or a silicide.", "A random 162 steps were searched again on PET-MAD alone, about three times as hard and from another seed. In rev-vdW-DF2 its top was over 0.1 eV lower (about 14% of a typical barrier) in 24, and that much higher in 11. Only 10 of the lower ones were converged saddles that lead to the products, and those were at most 0.5 eV lower.", "As a test of the program alone, VASP made r²SCAN+rVV10 single points on the same structures for 1099 steps of smaller fragments without spin. Its barriers differed from our DFT code's by a mean 0.004 eV (0.6% of their mean size), and by at most 0.03."], "outcome": "The top is a saddle that was converged on DFT's forces, with a negative curvature along its mode. DFT relaxations from its two sides gave the structures before and after it. Those could stop at 0.05 eV/Å, so either may be a shelf and no true minimum.", "top_above_the_reactants_eV": {"rev-vdW-DF2": 0.51, "r²SCAN+rVV10": 0.57, "optB88-vdW": 0.54, "RPBE": 0.53, "range": "0.06 eV, 11% of their mean size (0.06 eV without RPBE)"}, "reaction_energy_eV": {"rev-vdW-DF2": -0.7, "r²SCAN+rVV10": -0.7, "optB88-vdW": -0.73, "RPBE": -0.71, "range": "0.03 eV, 4% of their mean size (0.03 eV without RPBE)", "signs": "agree"}, "rates": {"about": "By transition-state theory, at kT/h over the highest in free energy of the top and the two sides, with no tunnelling, diffusion or count of equivalent paths. Where two fragments meet, a constant is per site, and is to be multiplied by both coverages. The adsorbate's atoms vibrate harmonically on a rigid slab, with imaginary modes and those under 50 cm⁻¹ raised to that, which understates the entropy of what is loosely bound.", "°C": [200, 300, 400], "forward": {"rev-vdW-DF2_zero_point_change_to_the_top_eV": -0.16, "rev-vdW-DF2_prefactor_over_the_top_at_300_°C_per_s": "6.7e+12", "log10_rate_constant_per_s": {"rev-vdW-DF2": [9.1, 9.8, 10.3], "r²SCAN+rVV10": [8.5, 9.3, 9.8], "optB88-vdW": [8.8, 9.5, 10.1], "RPBE": [8.9, 9.6, 10.1], "range": [0.6, 0.5, 0.5], "range_without_RPBE": [0.6, 0.5, 0.5]}}, "backward": {"rev-vdW-DF2_zero_point_change_to_the_top_eV": -0.05, "rev-vdW-DF2_prefactor_over_the_top_at_300_°C_per_s": "4.4e+12", "log10_rate_constant_per_s": {"rev-vdW-DF2": [0.2, 2.4, 4.0], "r²SCAN+rVV10": [-0.4, 1.9, 3.5], "optB88-vdW": [-0.4, 1.9, 3.5], "RPBE": [-0.2, 2.1, 3.7], "range": [0.6, 0.5, 0.5], "range_without_RPBE": [0.6, 0.5, 0.5]}}}, "in_rev-vdW-DF2": {"apart": {"COOH*": "O to 1 Hf (×2); C to 2 Hf and 1 Si", "H*": "H to 2 Hf", "CO2*": "O to 1 Hf (×2); C to 2 Hf"}, "along_the_path": {"before": {"eV_against_the_top_on_the_structures_mesh": -0.4, "parting_O3–H4_Å": 0.98, "bonded": "O to 1 Hf (×2); C to 2 Hf and 1 Si"}, "top": {"eV_against_the_top_on_the_structures_mesh": 0.0, "parting_O3–H4_Å": 1.31, "bonded": "O to 1 Hf (×2); C to 2 Hf and 1 Si; H to 1 Hf"}, "after": {"eV_against_the_top_on_the_structures_mesh": -1.04, "parting_O3–H4_Å": 2.29, "bonded": "O to 1 Hf (×2); C to 2 Hf and 1 Si; H to 2 Hf and 1 Si"}}, "at_the_top": {"bonds_to_the_slab_Å": {"O1–Hf(s)": [2.12], "C2–Si(s)": [1.91], "C2–Hf(s)": [2.55, 2.67], "O3–Hf(s)": [2.4], "H4–Hf(s)": [2.13]}, "own_bonds_Å": {"O1–C2": 1.3, "C2–O3": 1.33}, "bader_charge_e": -1.55, "bader_charges_e": {"O1": -1.13, "C2": 0.56, "O3": -1.06, "H4": 0.08}, "work_function_eV": {"clean": 4.4, "with_it": 4.69}, "d_band_centre_of_the_bonded_atoms_when_clean_eV": 1.42, "largest_move_of_a_slab_atom_Å": 0.22, "wavenumbers_cm-1": "1402i 185 190 264 312 372 457 680 857 1131 1240 1323", "structure_Å": "O1 0.00 0.00 1.64; C2 1.20 0.18 1.18; O3 2.15 -0.70 1.49; H4 3.21 -0.37 0.79; Hf(s) -0.89 0.14 -0.27; Hf(s) 2.18 -1.26 -0.84; Si(s) 1.46 1.66 0.00"}}, "run_times": ["a search for a fragment's poses with the learned potential PET-MAD (52 atoms): 434 s on 16 vCPUs (Intel Xeon).", "a search for a step's saddles with the learned potential PET-MAD (52 atoms): 557 s on 16 vCPUs (Intel Xeon).", "rev-vdW-DF2 search for a saddle and its ends in our DFT code, with the learned potential PET-MAD choosing the steps, 2 runs (52 atoms): 247 to 575 s each on 16 vCPUs (AMD EPYC).", "rev-vdW-DF2 relaxation of a slab in our DFT code (48 atoms): 69 s on 16 vCPUs (Intel Xeon).", "rev-vdW-DF2 single point on a slab in our DFT code, with a search for lower electronic states, 3 runs (48 to 52 atoms): 25 to 366 s each on 16 vCPUs (Intel Xeon).", "r²SCAN+rVV10 single point on a slab in our DFT code, with a search for lower electronic states, 2 runs (48 to 52 atoms): 90 to 509 s each on 16 vCPUs (AMD EPYC, Intel Xeon).", "optB88-vdW single point on a slab in our DFT code, with a search for lower electronic states, 2 runs (48 to 52 atoms): 42 to 50 s each on 16 vCPUs (AMD EPYC).", "RPBE single point on a slab in our DFT code, with a search for lower electronic states, 2 runs (48 to 52 atoms): 24 to 34 s each on 16 vCPUs (AMD EPYC).", "searches for saddles and their ends with a learned potential, and not DFT (52 atoms): 11 s on one shared H100.", "rev-vdW-DF2 force constants of an adsorbate by finite differences in our DFT code (52 atoms): 808 s on 16 vCPUs (Intel Xeon)."]}